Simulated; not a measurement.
{"formula": "FeCo6Si3", "space_group": "P2_1/m", "property": "orbital make-up of the electronic states", "method": {"name": "r²SCAN, with Löwdin's projections of the states", "program": "our DFT code", "known_error": "In our tests on 61 crystals, our DFT code and VASP agreed within 0.05 eV on a centre and 1 point on a share nine times in ten, but another choice of orbitals often changes a share by 10 to 60% of itself, and typically moves a centre by 0.1 eV, or by 0.3 for an early metal's d and 0.7 for a metal's p."}, "notes": ["Our DFT code projects the states on free atoms' orbitals, made orthogonal by Löwdin's method, and our own script averages over energy, so counts and shares are approximate.", "A shell's centre is the mean energy of the middle 80% of its filled states, over all its element's atoms, and its marks are the means around their 10% and 90% points. Its count includes its share of the bonds, so a formally empty shell has one too.", "Energies are from the Fermi level, and states are counted down to −12 eV, or −17 for Si 3p. A shell may have gaps between its marks, so its centre is a mean and needn't be a level. Weight in a distant band can pull a mark far out, and the centre too.", "Densities of states are of both spins, and are converged to about 5%, except beside narrow peaks and in dips. Those at the Fermi level are averaged over about 0.1 eV, so beside a steep edge they take in its tail.", "The rest of the states lies in shells that aren't named, such as most elements' outer s, or in no orbital, as between the atoms. Most metals' empty p shells aren't projected on, so their neighbours' counts and shares take in part of that weight.", "The remaining notes are on the crystal's structure and ground state.", "r²SCAN puts the magnetic metals Cr, Fe and Co too low in energy beside many of their compounds, so one that has been made can seem unstable, most of all where that element is among its competing phases.", "r²SCAN can give a metal moments that are too large, or that the real one lacks, and can choose the wrong order."], "values": {"filled_shells": {"Fe 3d": {"electrons_per_atom": 6.6, "centre_eV": -3.76, "lower_mark_eV": -5.6, "upper_mark_eV": -1.8}, "Co 3d": {"electrons_per_atom": 7.9, "centre_eV": -2.62, "lower_mark_eV": -5.0, "upper_mark_eV": -1.0}, "Si 3p": {"electrons_per_atom": 3.0, "centre_eV": -5.44, "lower_mark_eV": -9.3, "upper_mark_eV": -1.9}}, "states_at_the_fermi_level_per_eV_per_atom": 0.22, "mean_states_per_eV_per_atom_in_ranges_from_the_fermi_level": {"−1.5 to 0 eV": 0.74, "−0.3 to 0 eV": 0.47, "0 to 0.3 eV": 0.25, "0 to 1.5 eV": 0.7}, "shares_at_the_fermi_level_percent": {"Co 3d": 60, "Si 3p": 17, "Fe 3d": 3, "the rest": 19}, "states_at_the_fermi_level_per_eV_per_atom_of_its_element": {"Fe 3d": 0.072, "Co 3d": 0.22, "Si 3p": 0.13}}, "structure": {"cell": {"a": 6.825, "b": 3.912, "c": 8.323, "beta": 105.88}, "sites": [["Fe", "2e", 0.0523, 0.25, 0.3958], ["Co", "2e", 0.1611, 0.25, 0.7043], ["Co", "2e", 0.3628, 0.25, 0.3024], ["Co", "2e", 0.5425, 0.25, 0.9034], ["Co", "2e", 0.7422, 0.25, 0.4933], ["Co", "2e", 0.8496, 0.25, 0.7952], ["Co", "2e", 0.9413, 0.25, 0.0964], ["Si", "2e", 0.2436, 0.25, 0.0077], ["Si", "2e", 0.4549, 0.25, 0.6039], ["Si", "2e", 0.6514, 0.25, 0.1975]], "relaxed_in": "r²SCAN", "starting_structure": "a calculated one from the Alexandria database"}, "ground_state": {"method": "r²SCAN", "program": "our DFT code", "energy_above_hull_meV_per_atom": 75, "magnetic_order": "ferromagnetic"}, "notes_on_the_results": {"notes": ["Within 1.5 eV of the Fermi level the density of states, per eV and atom and averaged over about 0.1 eV, is highest (1.76) at the lower end of that range. Within 1.5 eV of the Fermi level it is lowest (0.19) at +0.10 eV."]}, "run_times": {"this_property": ["Our DFT code, r²SCAN single point with density of states (20 atoms, 270 k-points, 1,360-point k-mesh for the density of states, spin-polarised): 3.6 min on 16 vCPUs (Intel Xeon)."]}}